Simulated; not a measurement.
{"property": "migration barrier of a dopant or an impurity", "host": "Si", "host_structure": "diamond-cubic", "guest": "Ge", "defect": "interstitial Ge", "charge": 2, "unpaired_electrons": 0, "choice_of_charge": "A rough first look in r²SCAN tried the charges +4, +2 and 0, and set aside +4, for which it had no lowest form that held its carriers. This one was taken as the lowest of the rest over part of the gap. It needn't be the stable one at a given Fermi level.", "definition": "The highest point of the lowest path that was found on which the guest can travel without end in at least one direction, counted from the defect's lowest form (a form is a relaxed local minimum), at a fixed charge and spin. As for diffusion in equilibrium, the path needn't pass through that form, though a guest that starts there has to get out of it first. The guest may take a host atom's site while that atom stays beside it (within 3.3 Å for the lowest form, unless the path has a lower one, and about 4.7 Å on the way, or 0.3 Å more in the larger cell). It leaves out the energy to form the defect, and any trapping at others.", "method": "Plane-wave PAW DFT in our DFT code, on the host's r²SCAN lattice, with the supercell fixed and all atoms free. Forms were relaxed from many starts and joined by climbing-image elastic bands, in r²SCAN at 420 eV, in 64 sites with 2×2×2 k-points. The search then went on from its low forms and hops in 216 sites with one mean-value k-point. In all it took 65 relaxations and 46 bands in r²SCAN. r²SCAN's barrier is from single points on the deciding structures, at 520 eV with 2×2×2 k-points. HSE06's adds to each of those the change from r²SCAN to HSE06 in the 64-site cell, where both relaxed the forms and the bands. HSE06 had no search of its own. The barrier has no spin polarisation. Single points at 420 eV, with the searches' k-points, then tested the lowest form and the highest saddle against r²SCAN's triplet and, if that lay under 2.5 eV above, against a start with opposite spins. Warnings about magnetism can come from those. A charged cell has a uniform background, and no correction, which would nearly cancel in a barrier. There is no zero-point, thermal, spin–orbit or added dispersion term.", "known_errors": "Against measured barriers of interstitials, r²SCAN missed 13 in covalent semiconductors, mostly silicon, by 0.11 eV on average (at worst 0.75 too low); 5 of H, Li and He in TiO₂, SnO₂ and In₂O₃ by 0.42 eV on average (at worst 1.15 too low); and 10 loosely measured ones, most in nitrides, by 0.43 eV on average (at worst 1.15 too low). HSE06 did about as well. None was of a halogen or in HfO₂, ZrO₂ or Al₂O₃, and a measured barrier can include trapping or be along a harder direction. The search can miss a lower form or path. A second one, with other random starts and twice the effort, moved 3 of 97 barriers by over 0.1 eV. VASP, on the same structures, came within 0.02 eV of 18 r²SCAN barriers of closed-shell defects in hosts with a gap, on average, and 0.11 at worst.", "doubts": ["Some of these results are doubtful; see the notes after them."], "migration_barrier_eV": {"r2SCAN": 1.44, "HSE06": 1.39}, "r2SCAN_barrier_is_for_travel": "in all three dimensions", "directions": {"about": "These are r²SCAN's as relaxed, and those by extent count from form A. Directions and planes are in the conventional cell, and stand for their equivalents, which together may span more dimensions than one path does. All but the lowest had a lighter search, and so are upper bounds.", "r2SCAN_barriers_by_extent_of_travel_eV": {"in all three dimensions": 1.39}, "if_it_never_rests_on_a_host_site": {"r2SCAN_barrier_eV": 1.45, "from_a_form_whose_r2SCAN_energy_is_eV": 0.04, "which_is": "Ge between the sites. Nearest to the guest are 4 Si at 2.49 to 2.50 Å and 6 Si at 2.79 to 2.80 Å."}}, "path": {"about": "Structures and energies here are r²SCAN's as relaxed, before the final single points, and energies count from form A. A letter stands for all of a form's copies by symmetry, and a hop may be taken either way. Up to five of the lowest forms are listed, with those on the path. Other atoms than those named may lie well off their sites.", "forms": {"A": {"r2SCAN_energy_eV": 0.0, "is": "Ge on a site of Si, with a displaced Si atom 2.8 Å from it. Nearest to the guest are 4 Si at 2.39 to 2.47 Å and 1 Si at 2.80 Å."}, "B": {"r2SCAN_energy_eV": 0.04, "is": "Ge between the sites. Nearest to the guest are 4 Si at 2.49 to 2.50 Å and 6 Si at 2.79 to 2.80 Å."}, "C": {"r2SCAN_energy_eV": 0.09, "is": "Ge on a site of Si, with a displaced Si atom 2.5 Å from it. Nearest to the guest are 5 Si at 2.40 to 2.50 Å."}}, "hops": [{"hop": 1, "between": ["C", "A"], "largest_moves": "Si by 2.4 Å", "r2SCAN_energies_along_it_eV": [0.09, 0.45, 1.18, 0.77, 0.22, 0.0]}, {"hop": 2, "between": ["B", "C"], "largest_moves": "Ge by 2.3 Å and Si by 2.3 Å", "r2SCAN_energies_along_it_eV": [0.04, 0.36, 1.09, 1.39, 1.17, 0.71, 0.27, 0.09], "is_the_highest": true}], "a_sequence_of_hops_that_repeats": [1, 2, 2, 1], "at_the_highest_saddle": "Nearest to the guest are 4 Si at 2.37 to 2.56 Å and 3 Si at 2.91 to 2.93 Å.", "in_HSE06": "Its value is from another path than this one, which comes close in r²SCAN."}, "r2SCAN_as_relaxed_by_sites_in_the_supercell_eV": {"64": 1.52, "216": 1.39, "64, for the larger cell's form and saddle": 1.54}, "structures": {"about": "The cells are the host's r²SCAN ones. The atoms are those within 4.5 Å of the guest, in Å from it, as r²SCAN relaxed them. The saddle needn't lie beside the lowest form.", "space_group": "Fd-3m (227)", "conventional_cell_ang": [[5.444, 0.0, 0.0], [0.0, 5.444, 0.0], [0.0, 0.0, 5.444]], "supercell_ang": [[0.0, -16.332, 0.0], [-16.332, 0.0, 0.0], [0.0, 0.0, -16.332]], "lowest_form": ["Ge 0.00 0.00 0.00", "Si -1.32 -1.41 1.41", "Si -1.33 1.41 -1.41", "Si 1.41 1.43 1.43", "Si 1.41 -1.43 -1.43", "Si 2.80 0.00 0.00", "Si -2.66 0.00 -2.74", "Si -2.66 2.74 0.00", "Si -2.66 -2.74 0.00", "Si -2.66 0.00 2.74", "Si 0.08 -2.74 2.74", "Si 0.08 2.74 -2.74", "Si 0.02 -2.79 -2.79", "Si 0.03 2.79 2.79", "Si 2.82 2.78 0.00", "Si 2.82 0.00 -2.78", "Si 2.82 0.00 2.78", "Si 2.82 -2.78 0.00", "Si -4.00 1.36 1.36", "Si -4.00 -1.36 -1.36"], "highest_saddle": ["Ge 0.00 0.00 0.00", "Si -2.16 -0.70 -0.69", "Si 0.04 1.73 1.73", "Si 0.82 -0.54 2.35", "Si 0.83 2.36 -0.54", "Si 2.08 0.84 -1.85", "Si -0.71 -2.00 -2.00", "Si 2.10 -1.87 0.85", "Si 0.69 -3.22 -0.52", "Si 0.69 -0.53 -3.23", "Si 3.47 -0.49 -0.48", "Si -2.10 2.32 2.33", "Si -3.39 0.88 -1.88", "Si -3.39 -1.89 0.89", "Si -0.67 3.61 -1.85", "Si -0.67 -1.86 3.61", "Si 2.13 3.66 0.93", "Si 2.13 0.92 3.66", "Si -2.00 2.22 -3.22", "Si -2.00 -3.23 2.23"]}, "notes_on_the_results": {"doubts": ["In r²SCAN, at the highest saddle, a mostly empty level lies below the host's valence edge, so the defect may not quite hold this charge there."]}, "warnings_in_any_run_including_those_set_aside": {"cutoff_below_recommended": "The cutoff of 420 eV is below the recommended 500 eV.", "neb_end_point": "The last end point has a residual force of 0.0518 eV/Å, so the barrier from this end point is underestimated.", "lost_moment": "An atom or the cell lost its initial magnetic moment."}, "run_times": ["a first look at one charge, with several r²SCAN relaxations side by side, in our DFT code (65 atoms): 140 s on 16 vCPUs (AMD EPYC).", "a stretch of the search, which is many r²SCAN relaxations and elastic bands, in our DFT code, 2 runs (65 to 217 atoms): 3,544 to 5,716 s each on 16 vCPUs (AMD EPYC).", "r²SCAN single point, in our DFT code, 2 runs (65 atoms): 33 to 44 s each on 16 vCPUs (AMD EPYC).", "r²SCAN single point, at the higher cutoff and on the finer mesh, in our DFT code, 6 runs (217 atoms): 150 to 186 s each on 16 vCPUs (AMD EPYC).", "relaxations in r²SCAN and then in HSE06, in our DFT code, 3 runs (65 atoms): 92 to 111 s each on 16 vCPUs (AMD EPYC).", "elastic bands in r²SCAN and then in HSE06, with their ends' relaxations, in our DFT code, 3 runs (65 atoms): 411 to 479 s each on 16 vCPUs (AMD EPYC).", "HSE06 single point, in our DFT code (65 atoms): 71 s on 16 vCPUs (AMD EPYC).", "r²SCAN single points that test a closed shell against spin-polarised states, in our DFT code (217 atoms): 451 s on 16 vCPUs (AMD EPYC).", "r²SCAN and HSE06 single points that test a closed shell against spin-polarised states, in our DFT code, 2 runs (65 atoms): 466 to 555 s each on 16 vCPUs (AMD EPYC)."]}